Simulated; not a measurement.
{"formula": "K3Ca2RhO6", "space_group": "C2/m", "property": "Bader charges", "method": {"name": "r²SCAN, with Bader's analysis of the density", "program": "our DFT code", "known_error": "In our tests on over 100 crystals, our DFT code's and VASP's mean charges of an element differed by 0.01 e in the median, and by about 0.3 e at most, in perchlorates, where our DFT code's match a calculation with all the electrons."}, "notes": ["Sites are numbered by element in the order of the structure's list, and are given only where an element's atoms differ by 0.05 e or more.", "A Bader charge is not an oxidation state: in a salt it's usually smaller, and in an alloy it also counts how the atoms share the space.", "Our own script averages the atoms' charges, and gives any maximum of the density on a bond between two like atoms of a non-metal or metalloid to those atoms.", "The remaining notes are on the crystal's structure and ground state.", "r²SCAN can choose the wrong magnetic order, or give one to a crystal that really has none."], "caution": "The crystal's structure or ground state is in some doubt; see the notes after the results.", "structure": {"cell": {"a": 5.758, "b": 10.049, "c": 6.355, "beta": 107.54}, "sites": [["K", "2a", 0, 0, 0], ["K", "4g", 0, 0.3312, 0], ["Ca", "4h", 0, 0.1686, 0.5], ["Rh", "2d", 0, 0.5, 0.5], ["O", "4i", 0.2795, 0, 0.6815], ["O", "8j", 0.2101, 0.3528, 0.6877]], "relaxed_in": "r²SCAN", "starting_structure": "a calculated one from the Alexandria database"}, "values": {"mean_charges_e": {"K": 0.81, "Ca": 1.55, "Rh": 1.75, "O": -1.21}, "charges_of_unlike_sites_e": {"O1": -1.17, "O2": -1.24}, "mean_basin_volumes_Å3": {"K": 17.7, "Ca": 11.7, "Rh": 10.9, "O": 14.6}}, "ground_state": {"method": "r²SCAN", "program": "our DFT code", "energy_above_hull_meV_per_atom": 5, "magnetic_order": "antiferromagnetic"}, "notes_on_the_results": {"notes": ["The remaining notes are on the crystal's structure and ground state.", "Without a U, the gap in r²SCAN of a compound with moments on an open d shell can be several times too narrow.", "The ground state leaves out spin–orbit coupling, which is strong on Rh, and can change or remove the moments, and with them the order and any gap."]}, "run_times": {"this_property": ["Our DFT code, r²SCAN single point with Bader charges (24 atoms, 120 k-points, spin-polarised): 58 s on 16 vCPUs (Intel Xeon)."]}}